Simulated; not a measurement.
{"formula": "Ag3InTiSe4", "space_group": "P-43m", "property": "spin–orbit splittings at the band edges", "method": {"name": "r²SCAN with spin–orbit coupling", "program": "dft", "known_error": "In our tests on 11 semiconductors with no atom heavier than tellurium, r²SCAN's split-off energies were typically 5% under the measured ones (in Carrier and Wei, arXiv:cond-mat/0403409), while its gaps are usually too narrow, and its spin splittings have had only one test against measurement (Sakano et al., arXiv:1205.3005)."}, "notes": ["The bands, and so the gap, were made self-consistent with spin–orbit coupling, with no atom moved.", "Coordinates of k are in the reciprocal axes of the conventional cell.", "The remaining notes are on the crystal's structure and ground state.", "r²SCAN+rVV10 puts Cu's and Ag's filled d levels too high, so such a compound's gap is typically 0.6 to 1.1 eV too narrow, and can close."], "values": {"r²SCAN_gap_without_the_coupling_eV": 1.49, "r²SCAN_gap_with_the_coupling_eV": 1.47, "valence_top_at": "R", "conduction_bottom_at": "near k = (0.5, 0.04, 0)", "valence_split_off_energy_eV": 0.048, "valence_spin_splitting_meV": 0, "conduction_spin_splitting_meV": 13, "conduction_spin_splitting_coefficient_α_eV_Å": 0.16}, "structure": {"cell": {"a": 6.29}, "sites": [["Ag", "3c", 0, 0.5, 0.5], ["In", "1a", 0, 0, 0], ["Ti", "1b", 0.5, 0.5, 0.5], ["Se", "4e", 0.2763, 0.2763, 0.2763]], "relaxed_in": "r²SCAN+rVV10", "starting_structure": "a calculated one from the Open Quantum Materials Database"}, "ground_state": {"method": "r²SCAN+rVV10", "program": "dft", "energy_above_hull_meV_per_atom": 162, "magnetic_order": "none"}, "notes_on_the_results": {"notes": ["Without the coupling, the valence edge at R is a threefold level. With it, the edge there is fourfold, counting spins, and a twofold level lies 48 meV lower, which is the split-off energy.", "Without the coupling, the conduction edge isn't a threefold level that lies clear of the other bands, so it gets no split-off energy.", "Spins at the valence edge: the band's two branches lie within 1 meV of each other. At R the level is fourfold, or nearly, so no one linear coefficient describes it.", "Spins at the conduction edge: the band's two branches lie 13 meV apart. The edge lies 0.042 Å⁻¹ from X, where time reversal makes them meet, and 2.4 meV lower than the band there. Near X they part by 2αk, with a linear coefficient α of 0.16 eV Å across [1 0 0] and next to nothing along it. The spins turn the opposite way to k as k goes round the point, in Dresselhaus's pattern. Their component along any one axis makes up at most 50% of their squared length, with each direction of k weighted by its splitting squared. The points that are equivalent to it, or nearly, have other axes, and over them all the share is 33%. Rashba's pattern makes up 0% of the spins' squared length, with the same weights."]}, "run_times": {"this_property": ["r²SCAN single point, 2 runs (9 atoms): 9 s (54 k-points) and 14 s (256 k-points) on 4 vCPUs (AMD EPYC).", "r²SCAN single point with band energies, 2 runs (9 atoms, 54 k-points): 9 s (bands at 6 k-points) and 11 s (bands at 19 k-points) on 4 vCPUs (AMD EPYC).", "r²SCAN+SOC single point with band energies (9 atoms, 54 k-points, with a search for the band edges over many further k-points): 27 s on 16 vCPUs (AMD EPYC).", "Together these used 10 vCPU-minutes."]}}